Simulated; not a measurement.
{"material": "HfO2 with Ca on 3.12% of the cation sites and compensating vacancies on 1.56% of the O sites, as a (111) film at -1% biaxial strain", "series": ["Fluorite oxides with 1 Ca on cation sites and 1 anion vacancy, in a cell of 32 formula units, as a (111) film at -1% strain: the host changes", "HfO2 with 1 X on cation sites and 1 anion vacancy, in a cell of 32 formula units, as a (111) film at -1% strain: the element X changes", "HfO2 with 1 Ca on cation sites and 1 anion vacancy, in a cell of 32 formula units, as a (111) film: the strain changes"], "method": "Plane-wave PAW DFT in our DFT code, with static nuclei, in a neutral periodic cell of 32 formula units, Hf31CaO63. Structures were searched with the learned potential PET-MAD, which also proposed the steps, and relaxed on r²SCAN+rVV10's forces at the k-point (¼, ¼, ¼). Values in r²SCAN, PBEsol and LDA are each relaxed again in that functional, on its own lattice, and HSE06's are single points on the r²SCAN+rVV10 structures. Energies, gaps and charges are taken on four k-points that include Γ, after a search for lower electronic states, which also tries spin in the main method, and in the others if the gap is narrow. A gap is between the last filled and the first empty level there, a defect's included. The smooth cutoff is centred at 570 eV, or 510 eV in HSE06. The film is a bulk cell with no surfaces, whose plane is held at this strain from the same composition's stress-free polar phase (positive is tensile). It can stretch and shear out of that plane. The polar phase's long axis is a, its polar and spacer layers alternate along b, and its polar axis is c. Space groups are those of the pure oxides. Each phase was tested for a plateau by relaxing its atoms further, towards 0.001 eV/Å, and then its cell if they moved, and any fall of over 0.5 meV per formula unit was kept. The cations are in one fixed quasi-random arrangement. Coordinations are Hoppe's effective ones, with their weighted bond lengths. PET-MAD tried each compensating vacancy or guest anion on each site in turn, separately in each stress-free phase. The search for the tetragonal phase leans against forms in which Hf and Zr lose their eighth bond, and of two searches for a sevenfold phase, one that keeps it whole is preferred to one that half collapses. Each rival phase is clamped to the same plane, in the lowest of the orientations that fit it best. The polar phase has the film's named orientation, and is listed again in its own lowest one, which is the fair match for its rivals. Lattices are in the first one's axes. The orientations that are tried follow the pure phase's shape and symmetry, so with dopants or vacancies an untried one can lie lower. The other methods keep the main one's orientations, which needn't be their lowest, as the functionals differ in how far they favour a denser one. A phase that wasn't found may last in an orientation that fits less well. Two cells' levels are lined up by the mean electrostatic potential at their O atoms. There is no vibrational, surface or interface energy.", "known_errors": ["The checks against measurements give mean differences, for r²SCAN+rVV10 unless another method is named. Our marks were set beforehand. A value's is in brackets, and changes between compositions or stresses have to be within 50% of their size, with 80% going the right way.", "The polar phase's lattice constants, against measured ones of HfO2 with Ce, Y or Zr and of ZrO2: 0.6% off on 16 values (mark 1%). This met our marks.", "The HSE06 gap, against a film of Hf0.5Zr0.5O2: 6% too high on 1 value (mark 10%). This met our marks.", "The tetragonal phase's energy over the monoclinic's at 0 K, against the heats of that change in hot HfO2 and ZrO2: 28% too high on 2 values (mark 30%); the change is 98% off. This missed our marks.", "Whether the dopants with which one lab found a high remanent polarisation (Y, La, Sr, Ba, Nd, Sm and Er) favour polar over monoclinic HfO2, at 6.25%, more than those with a low one (Al, Ga, In, Mg, Co and Ni): 42 of 42 pairs go the right way. This met our marks. The order within either group wasn't tested.", "Which way HfO2's phases move with more Y, Sr, Ba, Mg or Ce, against experiment: 5 of 6 go the right way. This met our marks. The wrong one is Mg's.", "Other dopants weren't checked, nor the effects of vacancies or strain.", "VASP's r²SCAN+rVV10 differs by 6% on 23 energies (of 36 meV per formula unit on average).", "In undoped crystals, on 33 energies (of 47 meV per formula unit on average), the differences from the RPA are 6% for r²SCAN+rVV10, 33% for r²SCAN, 13% for PBEsol, 35% for LDA and 50% for HSE06.", "A doped cell's stress-free phases are searched twice, the second time harder. So a lower form may remain.", "Another quasi-random arrangement of the dopants changed 84 energies between phases by 24% on average, and 28 meV per formula unit at most."], "doubts": ["Some of these results are doubtful; see the notes after them."], "energy_over_the_polar_phase_meV_per_formula_unit": {"monoclinic (P2₁/c)": {"r²SCAN+rVV10": 35.7, "r²SCAN": 15.8, "PBEsol": 24.6, "LDA": 44.3, "HSE06": 0.3, "methods_agree_on_the_sign": "too close to tell"}, "antipolar orthorhombic (Pbca)": {"r²SCAN+rVV10": -21.1, "r²SCAN": -17.8, "PBEsol": -17.9, "LDA": -19.5, "HSE06": -16.8, "methods_agree_on_the_sign": "yes"}, "tetragonal (P4₂/nmc)": {"r²SCAN+rVV10": 46.0, "r²SCAN": 46.8, "PBEsol": 41.2, "LDA": 36.4, "HSE06": 38.3, "methods_agree_on_the_sign": "yes"}, "best-oriented polar": {"r²SCAN+rVV10": 0.0, "r²SCAN": 0.0, "PBEsol": 0.0, "LDA": 0.0, "HSE06": 0.0, "methods_agree_on_the_sign": "too close to tell"}}, "lowest_of_these": {"r²SCAN+rVV10": "antipolar", "r²SCAN": "antipolar", "PBEsol": "antipolar", "LDA": "antipolar", "HSE06": "antipolar"}, "changes": {"from": "HfO2 with Ca on 3.12% of the cation sites and compensating vacancies on 1.56% of the O sites, as a (111) film at 0% biaxial strain", "the monoclinic (P2₁/c) phase's energy over that of the polar phase in the film's named orientation, in meV per formula unit": {"r²SCAN+rVV10": -12.5, "r²SCAN": -11.5, "PBEsol": -13.2, "LDA": -15.5, "HSE06": -12.9, "methods_agree_on_the_sign": "yes", "note": "In the other case a cell that this rests on has partly collapsed towards another phase or variant, and a lower cell wasn't counted."}, "the antipolar orthorhombic (Pbca) phase's energy over that of the polar phase in the film's named orientation, in meV per formula unit": {"r²SCAN+rVV10": -4.3, "r²SCAN": -4.2, "PBEsol": -4.0, "LDA": -4.1, "HSE06": -4.2, "methods_agree_on_the_sign": "yes"}, "the tetragonal (P4₂/nmc) phase's energy over that of the polar phase in the film's named orientation, in meV per formula unit": {"r²SCAN+rVV10": -7.5, "r²SCAN": -7.2, "PBEsol": -7.8, "LDA": -3.4, "HSE06": -10.8, "methods_agree_on_the_sign": "yes", "note": "In the other case the tetragonal cell has lost many of its eighth bonds."}, "the best-oriented polar phase's energy over that of the polar phase in the film's named orientation, in meV per formula unit": {"r²SCAN+rVV10": 0.0, "r²SCAN": 0.0, "PBEsol": 0.0, "LDA": 0.0, "HSE06": 0.0, "methods_agree_on_the_sign": "too close to tell"}, "the polar phase's gap, in eV": {"r²SCAN+rVV10": 0.01, "r²SCAN": 0.02, "PBEsol": 0.02, "LDA": 0.02, "HSE06": 0.02, "methods_agree_on_the_sign": "too close to tell"}, "the polar phase's last filled and first empty levels, in eV": {"HSE06": [0.0, 0.02]}}, "phases": {"polar orthorhombic (Pca2₁)": {"search": "PET-MAD relaxed 17 starts, of which 17 kept this phase, and r²SCAN+rVV10 refined 1.", "r²SCAN+rVV10": {"a_b_c_A": [5.212, 5.005, 5.047], "angles_deg": [89.2, 89.3, 89.3], "volume_per_cation_site_A3": 32.91, "by_element": {"Ca": {"coordination": 5.9, "bond_A": 2.283, "bader_charge_e": 1.57}, "Hf": {"coordination": 6.7, "bond_A": 2.122, "bader_charge_e": 2.73}, "O": {"coordination": 3.4, "bond_A": 2.123, "bader_charge_e": -1.37}}, "mean_anion_shifts_from_fluorite_A": {"tetragonal_along_a": 0.34, "polar_along_c": 0.283, "antipolar_along_c": 0.282}, "mean_stress_in_the_plane_GPa": -3.9, "rms_shift_from_the_pure_phase_A": 0.09}, "r²SCAN": {"a_b_c_A": [5.227, 5.018, 5.063], "angles_deg": [89.2, 89.3, 89.3]}, "PBEsol": {"a_b_c_A": [5.209, 5.006, 5.046], "angles_deg": [89.2, 89.3, 89.3]}, "LDA": {"a_b_c_A": [5.163, 4.966, 5.001], "angles_deg": [89.2, 89.3, 89.3]}, "gap_eV": {"r²SCAN+rVV10": 4.06, "r²SCAN": 4.15, "PBEsol": 3.66, "LDA": 3.61, "HSE06": 5.23}, "lowest_sites_found": [{"what": "anion vacancy", "bonded_sites": ["Ca", "Hf", "Hf"], "nearest_dopant_A": 2.0}]}, "monoclinic (P2₁/c)": {"search": "PET-MAD relaxed 18 starts, of which 18 kept this phase, and r²SCAN+rVV10 refined 2.", "r²SCAN+rVV10": {"a_b_c_A": [5.04, 5.15, 5.365], "angles_deg": [84.3, 87.7, 89.6], "volume_per_cation_site_A3": 34.61, "by_element": {"Ca": {"coordination": 5.7, "bond_A": 2.265, "bader_charge_e": 1.58}, "Hf": {"coordination": 6.3, "bond_A": 2.11, "bader_charge_e": 2.73}, "O": {"coordination": 3.2, "bond_A": 2.116, "bader_charge_e": -1.37}}, "mean_stress_in_the_plane_GPa": -0.3}, "r²SCAN": {"a_b_c_A": [5.053, 5.164, 5.387], "angles_deg": [84.3, 87.6, 89.6]}, "PBEsol": {"a_b_c_A": [5.042, 5.152, 5.367], "angles_deg": [84.3, 87.6, 89.5]}, "LDA": {"a_b_c_A": [4.999, 5.11, 5.311], "angles_deg": [84.3, 87.6, 89.5]}, "gap_eV": {"r²SCAN+rVV10": 4.29, "r²SCAN": 4.37, "PBEsol": 3.88, "LDA": 3.82, "HSE06": 5.46}, "last_filled_and_first_empty_levels'_shifts_from_the_polar_phase_eV": {"HSE06": [-0.01, 0.21]}, "lowest_sites_found": [{"what": "anion vacancy", "bonded_sites": ["Ca", "Hf", "Hf"], "nearest_dopant_A": 2.1}]}, "antipolar orthorhombic (Pbca)": {"search": "PET-MAD relaxed 21 starts, of which 21 kept this phase, and r²SCAN+rVV10 refined 2.", "r²SCAN+rVV10": {"a_b_c_A": [5.212, 4.986, 5.051], "angles_deg": [89.4, 89.3, 89.5], "volume_per_cation_site_A3": 32.81, "by_element": {"Ca": {"coordination": 5.9, "bond_A": 2.289, "bader_charge_e": 1.57}, "Hf": {"coordination": 6.7, "bond_A": 2.125, "bader_charge_e": 2.73}, "O": {"coordination": 3.4, "bond_A": 2.126, "bader_charge_e": -1.37}}, "mean_stress_in_the_plane_GPa": -2.9}, "r²SCAN": {"a_b_c_A": [5.224, 5.001, 5.066], "angles_deg": [89.4, 89.3, 89.5]}, "PBEsol": {"a_b_c_A": [5.21, 4.986, 5.049], "angles_deg": [89.4, 89.2, 89.5]}, "LDA": {"a_b_c_A": [5.167, 4.944, 5.005], "angles_deg": [89.4, 89.2, 89.5]}, "gap_eV": {"r²SCAN+rVV10": 4.29, "r²SCAN": 4.4, "PBEsol": 3.86, "LDA": 3.79, "HSE06": 5.45}, "last_filled_and_first_empty_levels'_shifts_from_the_polar_phase_eV": {"HSE06": [-0.1, 0.11]}, "lowest_sites_found": [{"what": "anion vacancy", "bonded_sites": ["Ca", "Hf", "Hf"], "nearest_dopant_A": 2.0}]}, "tetragonal (P4₂/nmc)": {"search": "PET-MAD relaxed 19 starts, of which 17 kept this phase, and r²SCAN+rVV10 refined 3.", "r²SCAN+rVV10": {"a_b_c_A": [5.16, 5.063, 5.064], "angles_deg": [88.4, 89.7, 89.2], "volume_per_cation_site_A3": 33.06, "by_element": {"Ca": {"coordination": 6.1, "bond_A": 2.344, "bader_charge_e": 1.59}, "Hf": {"coordination": 6.7, "bond_A": 2.133, "bader_charge_e": 2.73}, "O": {"coordination": 3.4, "bond_A": 2.136, "bader_charge_e": -1.37}}, "mean_stress_in_the_plane_GPa": -1.3, "rms_shift_from_the_pure_phase_A": 0.32, "share_of_Hf_and_Zr_with_eight_bonds_of_those_that_vacancies_allow": 0.41}, "r²SCAN": {"a_b_c_A": [5.185, 5.074, 5.084], "angles_deg": [88.4, 89.5, 89.2]}, "PBEsol": {"a_b_c_A": [5.158, 5.062, 5.062], "angles_deg": [88.4, 89.7, 89.2]}, "LDA": {"a_b_c_A": [5.104, 5.02, 5.018], "angles_deg": [88.4, 89.8, 89.3]}, "gap_eV": {"r²SCAN+rVV10": 4.77, "r²SCAN": 4.79, "PBEsol": 4.22, "LDA": 4.19, "HSE06": 5.94}, "last_filled_and_first_empty_levels'_shifts_from_the_polar_phase_eV": {"HSE06": [0.02, 0.73]}, "lowest_sites_found": [{"what": "anion vacancy", "bonded_sites": ["Ca", "Hf", "Hf", "Hf"], "nearest_dopant_A": 2.0}]}, "non-polar orthorhombic (Pbcn)": {"search": "PET-MAD relaxed 2 starts, of which 0 kept this phase, and r²SCAN+rVV10 refined 1.", "not_found": "In r²SCAN+rVV10 it relaxed to a structure nearer to the monoclinic phase. It ended 0.20 Å rms from the pure monoclinic phase, with 0 atoms over 0.7 Å from its sites, and 33% of the way to the tetragonal phase. That end lies at +31.0 meV per formula unit from the polar phase."}, "best-oriented polar": {"search": "PET-MAD relaxed 22 starts, of which 22 kept this phase, and r²SCAN+rVV10 refined 2.", "r²SCAN+rVV10": {"a_b_c_A": [5.212, 5.005, 5.047], "angles_deg": [89.2, 89.3, 89.3], "volume_per_cation_site_A3": 32.91, "by_element": {"Ca": {"coordination": 5.9, "bond_A": 2.283, "bader_charge_e": 1.57}, "Hf": {"coordination": 6.7, "bond_A": 2.122, "bader_charge_e": 2.73}, "O": {"coordination": 3.4, "bond_A": 2.123, "bader_charge_e": -1.37}}, "mean_stress_in_the_plane_GPa": -3.9}, "r²SCAN": {"a_b_c_A": [5.227, 5.018, 5.063], "angles_deg": [89.2, 89.3, 89.3]}, "PBEsol": {"a_b_c_A": [5.209, 5.006, 5.046], "angles_deg": [89.2, 89.3, 89.3]}, "LDA": {"a_b_c_A": [5.163, 4.966, 5.001], "angles_deg": [89.2, 89.3, 89.3]}, "gap_eV": {"r²SCAN+rVV10": 4.06, "r²SCAN": 4.15, "PBEsol": 3.66, "LDA": 3.61, "HSE06": 5.23}, "last_filled_and_first_empty_levels'_shifts_from_the_polar_phase_eV": {"HSE06": [0.0, 0.0]}}}, "r²SCAN+rVV10_structure_of_the_polar_phase": {"cell_A": [[10.424, 0.068, 0.068], [0.058, 10.01, 0.068], [0.058, 0.068, 10.093]], "fractional_positions": {"Ca": "0.0122 0.0070 0.0068", "Hf": "0.0178 0.0087 0.4986; 0.9854 0.2412 0.2472; 0.9854 0.2406 0.7503; 0.0155 0.5130 0.0023; 0.0181 0.5043 0.4966; 0.9852 0.7423 0.2534; 0.9889 0.7330 0.7309; 0.2332 0.0117 0.2514; 0.2320 0.0106 0.7529; 0.2640 0.2392 0.9982; 0.2670 0.2395 0.5000; 0.2346 0.5109 0.2488; 0.2347 0.5079 0.7520; 0.2681 0.7447 0.9997; 0.2703 0.7429 0.5003; 0.5180 0.0103 0.9991; 0.5183 0.0099 0.4993; 0.4827 0.2415 0.2488; 0.4835 0.2400 0.7482; 0.5110 0.5043 0.0015; 0.5164 0.5074 0.5018; 0.4821 0.7424 0.2511; 0.4836 0.7427 0.7495; 0.7371 0.0142 0.2461; 0.7369 0.0127 0.7472; 0.7679 0.2421 0.9995; 0.7688 0.2408 0.4993; 0.7342 0.5072 0.2537; 0.7340 0.5086 0.7535; 0.7486 0.7365 0.0101; 0.7646 0.7416 0.5018", "O": "0.1352 0.1517 0.1295; 0.1192 0.1487 0.3767; 0.1312 0.1440 0.6229; 0.1270 0.1594 0.8698; 0.0655 0.4171 0.1829; 0.1862 0.4108 0.4300; 0.0676 0.4128 0.6807; 0.1857 0.4180 0.9361; 0.1307 0.6516 0.1234; 0.1197 0.6461 0.3750; 0.1343 0.6438 0.6208; 0.1114 0.6508 0.8724; 0.0706 0.9119 0.2080; 0.1897 0.9155 0.4412; 0.0624 0.9123 0.6882; 0.1855 0.9051 0.9248; 0.3841 0.1046 0.1238; 0.3699 0.1053 0.3750; 0.3835 0.1051 0.6249; 0.3703 0.1023 0.8747; 0.3174 0.3413 0.1810; 0.4365 0.3387 0.4335; 0.3162 0.3398 0.6812; 0.4342 0.3384 0.9294; 0.3821 0.6056 0.1268; 0.3686 0.6049 0.3757; 0.3838 0.6050 0.6265; 0.3648 0.6068 0.8755; 0.3192 0.8419 0.1802; 0.4374 0.8406 0.4307; 0.3172 0.8393 0.6811; 0.4411 0.8392 0.9326; 0.6300 0.1471 0.1227; 0.6205 0.1466 0.3727; 0.6322 0.1473 0.6225; 0.6174 0.1458 0.8739; 0.5665 0.4109 0.1833; 0.6849 0.4114 0.4332; 0.5682 0.4129 0.6858; 0.6856 0.4164 0.9346; 0.6270 0.6421 0.1303; 0.6170 0.6471 0.3785; 0.6338 0.6455 0.6288; 0.6123 0.6442 0.8789; 0.5754 0.9062 0.1761; 0.6872 0.9110 0.4273; 0.5691 0.9116 0.6803; 0.6988 0.9123 0.9289; 0.8750 0.1168 0.1300; 0.8706 0.1032 0.3753; 0.8837 0.1058 0.6233; 0.8633 0.1142 0.8693; 0.8181 0.3453 0.1795; 0.9350 0.3393 0.4293; 0.8156 0.3412 0.6787; 0.9314 0.3519 0.9251; 0.8778 0.6078 0.1252; 0.8665 0.6064 0.3755; 0.8827 0.5997 0.6241; 0.8680 0.6392 0.8771; 0.8293 0.8493 0.1618; 0.9367 0.8346 0.4392; 0.8195 0.8397 0.6832"}}, "notes_on_the_results": {"doubts": ["The cell that is listed as the monoclinic phase is strongly distorted, and lies 32% of the way to the tetragonal phase.", "The cell that is listed as tetragonal is so only on average. It has distorted with the cell's own period, and only 41% of the Hf and Zr that could have eight bonds keep them. An undistorted tetragonal phase would lie higher."]}, "run_times": ["one phase's search with PET-MAD, and its r²SCAN+rVV10 relaxations in our DFT code, 10 runs (95 atoms): 480 to 2,834 s each on 4 vCPUs (AMD EPYC).", "tighter r²SCAN+rVV10 relaxations of the phases in our DFT code, 6 runs (95 atoms): 63 to 139 s each on 8 vCPUs (AMD EPYC, Intel Xeon).", "one phase's r²SCAN+rVV10 relaxations in our DFT code as a clamped film, with starts and steps from PET-MAD, 6 runs (95 atoms): 103 to 474 s each on 8 vCPUs (AMD EPYC, Intel Xeon).", "r²SCAN+rVV10 single points in our DFT code, with a search for lower electronic states and Bader charges (95 atoms): 1,964 s on 8 vCPUs (AMD EPYC).", "the phases, bands and saddle relaxed again in r²SCAN, in our DFT code, with steps from PET-MAD (95 atoms): 6,708 s on 8 vCPUs (Intel Xeon).", "tighter r²SCAN relaxations of the phases in our DFT code (95 atoms): 460 s on 8 vCPUs (AMD EPYC).", "r²SCAN single points in our DFT code, with a search for lower electronic states (95 atoms): 2,130 s on 8 vCPUs (Intel Xeon).", "the phases, bands and saddle relaxed again in PBEsol, in our DFT code, with steps from PET-MAD (95 atoms): 1,758 s on 8 vCPUs (AMD EPYC).", "tighter PBEsol relaxations of the phases in our DFT code (95 atoms): 396 s on 8 vCPUs (Intel Xeon).", "PBEsol single points in our DFT code, with a search for lower electronic states (95 atoms): 342 s on 8 vCPUs (Intel Xeon).", "the phases, bands and saddle relaxed again in LDA, in our DFT code, with steps from PET-MAD (95 atoms): 1,715 s on 8 vCPUs (AMD EPYC).", "tighter LDA relaxations of the phases in our DFT code (95 atoms): 247 s on 8 vCPUs (Intel Xeon).", "LDA single points in our DFT code, with a search for lower electronic states (95 atoms): 411 s on 8 vCPUs (Intel Xeon).", "HSE06 single points in our DFT code, with a search for lower electronic states (95 atoms): 3,422 s on 16 vCPUs (AMD EPYC)."]}